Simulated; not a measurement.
{"formula": "C16H24CdN8O8", "space_group": "P-1", "property": "effective masses", "method": {"name": "r²SCAN+rVV10 without spin–orbit coupling or phonons, as the bare bands' conductivity masses, averaged over each edge's carriers at 300 K", "program": "The DFT code and BoltzTraP2 26.3.1"}, "notes": ["A carrier's mass is the harmonic mean over directions.", "The distance to the next band is the least at one k-point, among the states within 0.1 eV of the edge.", "Values are capped at 50 mₑ. A heavier mass is only rough, and the interpolation's noise can make it far too light.", "Coordinates of k are in the reciprocal axes of the conventional cell.", "The remaining notes are on the crystal's structure and ground state.", "In a crystal of molecules, the gap in r²SCAN+rVV10 was typically 35 to 45% narrower than by G₀W₀ in our tests."], "values": {"electron_mass_mₑ": 5.4, "electron_masses_by_direction_mₑ": {"at 9° from a": 2.9, "at 9° from the normal to the ac plane": 6.6, "at 6° from c": 16}, "electron_density_of_states_mass_mₑ": 5.0, "effective_density_of_conduction_states_at_300_K_per_cm3": 2.8e+20, "conduction_bottom_at": "zone-boundary point k = (0, 0.5, 0)", "distance_to_the_next_conduction_band_eV": 0.08, "hole_mass_mₑ": 5.5, "hole_masses_by_direction_mₑ": {"at 9° from [1−10]": 2.5, "at 10° from [110]": 7.2, "normal to the ab plane": "over 50"}, "hole_density_of_states_mass_mₑ": 6.2, "effective_density_of_valence_states_at_300_K_per_cm3": 3.9e+20, "valence_top_at": "zone-boundary point k = (−0.5, 0.5, 0.5)", "distance_to_the_next_valence_band_eV": 0.07}, "structure": {"cell": {"a": 7.541, "b": 7.726, "c": 9.689, "alpha": 93.63, "beta": 95.97, "gamma": 111.38}, "sites": [["Cd", "1a", 0, 0, 0], ["C", "2i", 0.0319, 0.6882, 0.7295], ["C", "2i", 0.1043, 0.4654, 0.3495], ["C", "2i", 0.1024, 0.0273, 0.486], ["C", "2i", 0.2422, 0.347, 0.2027], ["C", "2i", 0.2473, 0.1921, 0.5808], ["C", "2i", 0.3582, 0.6612, 0.9662], ["C", "2i", 0.3791, 0.3164, 0.1217], ["C", "2i", 0.4882, 0.1946, 0.9602], ["O", "2i", 0.0958, 0.8237, 0.1644], ["O", "2i", 0.1961, 0.2809, 0.6707], ["O", "2i", 0.422, 0.2319, 0.5609], ["O", "2i", 0.4558, 0.0337, 0.322], ["N", "2i", 0.0556, 0.2387, 0.1787], ["N", "2i", 0.2764, 0.4849, 0.3059], ["N", "2i", 0.3249, 0.1818, 0.0156], ["N", "2i", 0.4297, 0.5854, 0.8641], ["H", "2i", 0.0039, 0.7881, 0.2318], ["H", "2i", 0.0937, 0.564, 0.4287], ["H", "2i", 0.1151, 0.063, 0.3791], ["H", "2i", 0.1499, 0.9099, 0.4937], ["H", "2i", 0.1848, 0.7497, 0.7264], ["H", "2i", 0.2208, 0.8982, 0.2193], ["H", "2i", 0.2078, 0.6084, 0.9779], ["H", "2i", 0.3511, 0.4724, 0.7909], ["H", "2i", 0.4076, 0.5901, 0.3489], ["H", "2i", 0.4465, 0.1139, 0.4014], ["H", "2i", 0.4862, 0.0989, 0.8737], ["H", "2i", 0.4975, 0.9413, 0.3649]], "relaxed_in": "r²SCAN+rVV10", "starting_structure": "a measured one from the Crystallography Open Database"}, "ground_state": {"method": "r²SCAN+rVV10", "program": "dft", "energy_above_hull_meV_per_atom": 132, "magnetic_order": "none"}, "notes_on_the_results": {"notes": ["Holes, whose edge lies at the zone-boundary point k = (−0.5, 0.5, 0.5): 2.46 mₑ at 9° from [1−10], 7.17 at 10° from [110] and 270 normal to the ab plane, with a harmonic mean of 5.46. Their density-of-states mass, with all bands and valleys, is 6.18 mₑ. At the edge's own wavevector, the next band lies 0.21 eV lower. Among the states within 0.1 eV of the edge, that vertical distance falls to about 0.07 eV."], "on_the_method": {"known_error": "We have no test on crystals of molecules or on bands as narrow as its electrons' and holes', whose masses depend strongly on the functional, and whose real carriers often hop as small polarons."}}, "run_times": {"this_property": ["r²SCAN+rVV10 single point with band energies, 5 runs (57 atoms, 18 k-points): from 12 s (bands at 61 k-points) to 1.8 min (bands at 320 k-points) on 16 vCPUs, summing to 4.0 min.", "BoltzTraP2, band interpolation and Boltzmann transport (57 atoms, 4 bands, 378 irreducible k-points): 4 s on 4 vCPUs (Intel Xeon).", "Together these used 65 vCPU-minutes."]}}